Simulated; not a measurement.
{"formula": "Cu3Ta8S24", "space_group": "Pm", "property": "Bader charges", "method": {"name": "r²SCAN, with Bader's analysis of the density", "program": "our DFT code", "known_error": "In our tests on over 100 crystals, our DFT code's and VASP's mean charges of an element differed by 0.01 e in the median, and by about 0.3 e at most, in perchlorates, where our DFT code's match a calculation with all the electrons."}, "notes": ["Sites are numbered by element in the order of the structure's list, and are given only where an element's atoms differ by 0.05 e or more.", "A Bader charge is not an oxidation state: in a salt it's usually smaller, and in an alloy it also counts how the atoms share the space.", "Our own script averages the atoms' charges, and gives any maximum of the density on a bond between two like atoms of a non-metal or metalloid to those atoms.", "Electrons between the atoms, as in an electride, count as an atom's unless the density has a maximum there.", "The values leave out spin–orbit coupling."], "values": {"mean_charges_e": {"Cu": 0.52, "Ta": 2.04, "S": -0.74}, "charges_of_unlike_sites_e": {"Ta1": 2.0, "Ta2": 2.08, "Ta3": 2.01, "Ta4": 2.1, "Ta5": 2.03, "Ta6": 2.02, "Ta7": 2.04, "Ta8": 2.02, "S1": -0.89, "S2": -0.42, "S3": -0.41, "S4": -1.01, "S5": -0.74, "S6": -1.02, "S7": -0.89, "S8": -0.43, "S9": -0.39, "S10": -1.0, "S11": -0.68, "S12": -1.0, "S13": -0.41, "S14": -0.87, "S15": -1.03, "S16": -0.77, "S17": -0.94, "S18": -0.44, "S19": -0.39, "S20": -0.9, "S21": -1.03, "S22": -0.77, "S23": -1.0, "S24": -0.42}, "mean_basin_volumes_Å3": {"Cu": 12.6, "Ta": 12.1, "S": 24.2}}, "structure": {"cell": {"a": 9.65, "b": 3.426, "c": 21.645, "beta": 90.63}, "sites": [["Cu", "1a", 0, 0, 0], ["Cu", "1a", 0.501, 0, 0.0398], ["Cu", "1b", 0.1463, 0.5, 0.4996], ["Ta", "1a", 0.1513, 0, 0.8123], ["Ta", "1a", 0.2699, 0, 0.5864], ["Ta", "1a", 0.6619, 0, 0.2282], ["Ta", "1a", 0.7732, 0, 0.4564], ["Ta", "1b", 0.3718, 0.5, 0.9541], ["Ta", "1b", 0.4804, 0.5, 0.728], ["Ta", "1b", 0.8748, 0.5, 0.0856], ["Ta", "1b", 0.993, 0.5, 0.3116], ["S", "1a", 0.05, 0, 0.1026], ["S", "1a", 0.1288, 0, 0.2494], ["S", "1a", 0.1756, 0, 0.342], ["S", "1a", 0.1828, 0, 0.9337], ["S", "1a", 0.298, 0, 0.4821], ["S", "1a", 0.2945, 0, 0.712], ["S", "1a", 0.5462, 0, 0.9372], ["S", "1a", 0.6186, 0, 0.7903], ["S", "1a", 0.6617, 0, 0.6976], ["S", "1a", 0.6871, 0, 0.1062], ["S", "1a", 0.7936, 0, 0.556], ["S", "1a", 0.8094, 0, 0.3277], ["S", "1b", 0.015, 0.5, 0.7493], ["S", "1b", 0.0955, 0.5, 0.602], ["S", "1b", 0.3367, 0.5, 0.8301], ["S", "1b", 0.3504, 0.5, 0.059], ["S", "1b", 0.4526, 0.5, 0.609], ["S", "1b", 0.4791, 0.5, 0.1988], ["S", "1b", 0.5296, 0.5, 0.2916], ["S", "1b", 0.6084, 0.5, 0.4344], ["S", "1b", 0.846, 0.5, 0.2095], ["S", "1b", 0.8485, 0.5, 0.9807], ["S", "1b", 0.963, 0.5, 0.4322], ["S", "1b", 0.969, 0.5, 0.8415]], "relaxed_in": "r²SCAN", "starting_structure": "a calculated one from the Materials Project"}, "ground_state": {"method": "r²SCAN", "program": "our DFT code", "energy_above_hull_meV_per_atom": 20, "magnetic_order": "none"}, "run_times": {"this_property": ["Our DFT code, r²SCAN single point with Bader charges (35 atoms, 144 k-points): 2.0 min on 16 vCPUs (Intel Xeon)."]}}